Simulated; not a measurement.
{"formula": "Na2ZnAlF7", "space_group": "Imma", "property": "effective masses", "method": {"name": "r²SCAN without spin–orbit coupling or phonons, as the bare bands' conductivity masses, averaged over each edge's carriers at 300 K", "program": "The DFT code and BoltzTraP2 26.3.1", "known_error": "We have no test on bands as narrow as its holes', whose masses depend strongly on the functional, and whose real carriers often hop as small polarons, while in our tests the electrons' masses of 12 semiconductors were 8% off HSE06's."}, "notes": ["A carrier's mass is the harmonic mean over directions.", "The distance to the next band is the least at one k-point, among the states within 0.1 eV of the edge.", "The remaining notes are on the crystal's structure and ground state.", "The gap of a halide in r²SCAN is typically 25 to 35% too narrow, by our tests."], "values": {"electron_mass_mₑ": 0.56, "electron_density_of_states_mass_mₑ": 0.56, "effective_density_of_conduction_states_at_300_K_per_cm3": 1e+19, "conduction_bottom_at": "Γ", "distance_to_the_next_conduction_band_eV": 3.4, "hole_mass_mₑ": 3.2, "hole_masses_by_direction_mₑ": {"along a": 1.6, "along b": 5.4, "along c": 8.3}, "hole_density_of_states_mass_mₑ": 3.6, "effective_density_of_valence_states_at_300_K_per_cm3": 1.7e+20, "valence_top_at": "Γ", "distance_to_the_next_valence_band_eV": 0.47}, "structure": {"cell": {"a": 7.052, "b": 10.104, "c": 7.352}, "sites": [["Na", "4a", 0, 0, 0], ["Na", "4c", 0.25, 0.25, 0.25], ["Zn", "4d", 0.25, 0.25, 0.75], ["Al", "4b", 0, 0, 0.5], ["F", "4e", 0, 0.25, 0.8745], ["F", "8h", 0, 0.0829, 0.278], ["F", "16j", 0.1862, 0.112, 0.5638]], "relaxed_in": "r²SCAN", "starting_structure": "a measured one from the Crystallography Open Database"}, "ground_state": {"method": "r²SCAN", "program": "dft", "energy_above_hull_meV_per_atom": 7, "magnetic_order": "none"}, "run_times": {"this_property": ["r²SCAN single point with band energies, 5 runs (22 atoms, 45 k-points): from 7 s (bands at 38 k-points) to 25 s (bands at 320 k-points) on 16 vCPUs (AMD EPYC), summing to 85 s.", "BoltzTraP2, band interpolation and Boltzmann transport (22 atoms, 3 bands, 363 irreducible k-points): 4 s on 4 vCPUs (AMD EPYC).", "Together these used 23 vCPU-minutes."]}}